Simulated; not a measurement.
{"formula": "AgPb2PaS5", "space_group": "Cmc2_1", "property": "relaxed structure and formation energy", "method": {"name": "r²SCAN+rVV10", "program": "dft", "known_error": "On compounds of Pa to Cm in our tests, with or without rVV10, it missed over 50 measured formation enthalpies by 0.07 to 0.08 eV per atom and 147 volumes by 2.2% on average. Its competing phases and elements may have used any of our builds. Put on one zero, their energies agreed within 0.13 meV per atom in nine of ten, but about one magnetic run in fifty ended in another state."}, "notes": ["A learned potential took the relaxation's first steps, and DFT finished it. No distortion of lower symmetry was looked for, except any that an order of spins or orbitals brings, so the crystal may be unstable against one.", "The values with spin–orbit coupling rest on a further run, with no atom moved. All the others leave it out. With Pa to Cm we haven't tested the coupling's effect on the formation energy against measurement, and it can differ much between functionals and between programs.", "The hull is built from a list of measured and predicted phases of these elements, in the same method. Most of those were relaxed by a learned potential and then loosely by DFT, which in a few left the potential's cell as it was.", "In our tests the cohesive energies of 22 transition metals missed by 0.4 eV per atom on average, and a compound carries its elements' errors in proportion.", "In our tests the cohesive energies of Th to Cm missed by up to 1 eV per atom.", "Without spin–orbit coupling, which lowers free atoms of Tl, Pb, Bi and Po, the cohesive energy is too high.", "A label such as Pb1 counts that element's sites, in the structure's order.", "The formation energy is relative to fcc Ag, fcc Pb, tetragonal Pa and orthorhombic S₈.", "Our list of phases has no other structure of this formula, so none was compared.", "Few compounds of Pa have been made, so a missing competing phase is likelier than usual.", "Protactinium has no stable isotope, so this crystal is radioactive.", "r²SCAN+rVV10 puts Cu's and Ag's filled d levels too high, so such a compound's gap is typically 0.6 to 1.1 eV too narrow, and can close.", "With spin–orbit coupling a gap in r²SCAN+rVV10 is usually too narrow, so it needn't be nearer the real one than the gap without."], "structure": {"cell": {"a": 4.052, "b": 17.284, "c": 12.741}, "sites": [["Ag", "4a", 0, 0.0658, 0], ["Pb", "4a", 0, 0.393, 0.151], ["Pb", "4a", 0, 0.4067, 0.794], ["Pa", "4a", 0, 0.2845, 0.4253], ["S", "4a", 0, 0.0007, 0.1718], ["S", "4a", 0, 0.1325, 0.4452], ["S", "4a", 0, 0.2098, 0.0601], ["S", "4a", 0, 0.2305, 0.7879], ["S", "4a", 0, 0.4325, 0.3821]], "relaxed_in": "r²SCAN+rVV10", "before_relaxation": {"source": "a calculated one from the Alexandria database", "space_group": "Cmc2_1", "cell": {"a": 4.081, "b": 17.593, "c": 13.102}, "sites": [["Ag", "4a", 0, 0.073, 0], ["Pb", "4a", 0, 0.3982, 0.1557], ["Pb", "4a", 0, 0.408, 0.8025], ["Pa", "4a", 0, 0.2799, 0.4206], ["S", "4a", 0, 0.0049, 0.1673], ["S", "4a", 0, 0.1307, 0.4461], ["S", "4a", 0, 0.2155, 0.0504], ["S", "4a", 0, 0.2371, 0.7876], ["S", "4a", 0, 0.4268, 0.3802]]}}, "values": {"formation_energy_eV_per_atom": -1.013, "energy_above_hull_meV_per_atom": 4, "cohesive_energy_eV_per_atom": 4.53, "band_gap_eV": 1.28, "gap_is_direct": false, "least_direct_gap_eV": 1.38, "density_g_per_cm3": 6.8, "volume_Å3_per_atom": 24.79, "magnetic_order": "none", "formation_energy_with_spin_orbit_eV_per_atom": -0.965, "band_gap_with_spin_orbit_eV": 1.07, "least_direct_gap_with_spin_orbit_eV": 1.2, "dimensions_of_bonding": 3, "is_polar": true, "nearest_neighbours_Å": {"Ag–S": 2.46, "Pa–S": 2.62, "Pb–S": 2.76}, "neighbours": {"Ag": "4 S (1 at 2.46, 2 at 2.52 and 1 at 2.60 Å) and 2 Pa at 3.42 Å [AgS₄, with angles of 99, 100, 107 and 122°]", "Pb1": "8 S at 2.76 to 3.42 Å", "Pb2": "6 S at 2.88 to 3.05 Å", "Pa": "6 S at 2.62 to 2.69 Å and 2 Ag at 3.42 Å [PaS₆ octahedron, angles 81 to 99°]", "S1": "1 Ag at 2.46 Å and 4 Pb (2 at 2.76 and 2 at 3.02 Å)", "S2": "1 Pa at 2.64 Å and 4 Pb (2 at 2.88 and 2 at 3.34 Å)", "S3": "1 Ag at 2.60 Å, 2 Pa at 2.66 Å and 1 Pb at 3.37 Å", "S4": "2 Pa at 2.69 Å (98° apart) and 1 Pb at 3.05 Å", "S5": "2 Ag at 2.52 Å, 1 Pa at 2.62 Å and 2 Pb at 3.00 and 3.02 Å"}, "shortest_distances_of_other_pairs_Å": {"Pb–Pb": 3.91, "Pb–Pa": 3.97}, "lowest_mixture_of_other_formulas": [{"formula": "AgPaS3", "space_group": "Cmcm", "share_of_atoms": 0.556, "formation_energy_eV_per_atom": -1.293, "structure_is_from": "our own calculations"}, {"formula": "PbS", "space_group": "Fm-3m", "share_of_atoms": 0.444, "formation_energy_eV_per_atom": -0.671, "structure_is_from": "the Materials Project"}], "energy_above_that_mixture_meV_per_atom": 4}, "notes_on_the_results": {"notes": ["Through its 4 S, Ag shares edges with 2 Pa, and corners with 2 Ag (Ag–S–Ag 107°) and 9 Pb. Through its 8 S, Pb1 shares faces with 3 Pb and 1 Pa, edges with 1 Pb and 2 Pa, and corners with 5 Ag, 6 Pb and 2 Pa. Through its 6 S, Pb2 shares a face with 1 Pb, edges with 3 Pb and 2 Pa, and corners with 4 Ag, 6 Pb (Pb–S–Pb 130 to 157°) and 1 Pa. Through its 6 S, Pa shares a face with 1 Pb, edges with 2 Ag, 4 Pb and 2 Pa, and corners with 3 Pb.", "No moments survive from a start with parallel spins.", "The band gap is indirect, from the zone-boundary point k = (0, 1, 0) to a point near k = (0.5, 0.5, 0.33). The least direct gap lies at Γ. Here k is in the reciprocal axes of the conventional cell."]}, "run_times": {"relaxation_and_ground_state": ["The learned potential PET-MAD, first guess at the structure, which DFT may not use (18 atoms): 11 s on 4 vCPUs (Intel Xeon).", "r²SCAN+rVV10 single point, 2 runs (18 atoms): 38 s (20 k-points) and 1.9 min (24 k-points, spin-polarised) on 4 vCPUs (Intel Xeon).", "r²SCAN+rVV10 relaxation, 2 runs (18 atoms): 11 s (120 k-points, 2 steps) and 30 s (24 k-points, 12 steps) on 16 vCPUs (AMD EPYC).", "r²SCAN+rVV10 single point with band energies, 3 runs (18 atoms, 24 k-points): from 10 s (bands at 17 k-points) to 24 s (bands at 28 k-points) on 16 vCPUs, summing to 51 s.", "r²SCAN+rVV10+SOC single point with band energies, 2 runs (18 atoms, 20 k-points): 21 s (bands at 13 k-points) and 22 s (with a search for the band edges over many further k-points) on 16 vCPUs (AMD EPYC).", "Together these used 47 vCPU-minutes."]}}